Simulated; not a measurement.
{"formula": "RbMg2Cl5", "space_group": "Cmcm", "property": "electric field gradients and quadrupole couplings", "method": {"name": "r²SCAN+rVV10", "program": "dft", "known_error": "In our tests on 74 crystals, 83 quadrupole couplings of various elements lay typically 10% from the measured ones, and within 25% four times in five, though small ones can be far off."}, "notes": ["The gradients are for atoms at rest. Vzz is the tensor's principal value of largest size. A coupling is the size of eQVzz/h, for the isotope's tabulated quadrupole moment Q (Stone, IAEA, INDC(NDS)-0833, 2021). A site's number counts its element's sites in the structure's order.", "The remaining notes are on the crystal's structure and ground state.", "The gap of a halide in r²SCAN+rVV10 is typically 25 to 35% too narrow, by our tests."], "values": {"sites": {"Rb": {"Vzz_1e21_V_per_m2": -3.59, "asymmetry": 0.34, "isotope": "87Rb", "quadrupole_coupling_size_MHz": 11.6, "highest_NQR_line_MHz": 5.91}, "Mg": {"Vzz_1e21_V_per_m2": 1.4, "asymmetry": 0.4, "isotope": "25Mg", "quadrupole_coupling_size_MHz": 6.75, "highest_NQR_line_MHz": 1.97}, "Cl1": {"Vzz_1e21_V_per_m2": 9.51, "asymmetry": 0.07, "Vzz_axis": "along c", "isotope": "35Cl", "quadrupole_coupling_size_MHz": 18.8, "highest_NQR_line_MHz": 9.4}, "Cl2": {"Vzz_1e21_V_per_m2": -8.07, "asymmetry": 0.35, "Vzz_axis": "at 79° to its shortest bond (to Mg)", "isotope": "35Cl", "quadrupole_coupling_size_MHz": 16.0, "highest_NQR_line_MHz": 8.14}, "Cl3": {"Vzz_1e21_V_per_m2": 4.92, "asymmetry": 0.51, "Vzz_axis": "at 34° to its shortest bond (to Mg)", "isotope": "35Cl", "quadrupole_coupling_size_MHz": 9.73, "highest_NQR_line_MHz": 5.07}}}, "structure": {"cell": {"a": 5.23, "b": 11.606, "c": 12.666}, "sites": [["Rb", "4c", 0, 0.0055, 0.25], ["Mg", "8f", 0, 0.3543, 0.0567], ["Cl", "4c", 0, 0.2904, 0.25], ["Cl", "8f", 0, 0.1633, 0.5345], ["Cl", "8f", 0, 0.4468, 0.6173]], "relaxed_in": "r²SCAN+rVV10", "starting_structure": "a calculated one from the Alexandria database"}, "ground_state": {"method": "r²SCAN+rVV10", "program": "dft", "energy_above_hull_meV_per_atom": 52, "magnetic_order": "none"}, "notes_on_the_results": {"notes": ["By Löwdin's projections, Cl1's p orbital along the axis of Vzz holds 1.86 electrons, and the two across it 1.96 each on average; Cl2's p orbital along the axis of Vzz holds 1.97 electrons, and the two across it 1.90 each on average; Cl3's p orbital along the axis of Vzz holds 1.89 electrons, and the two across it 1.94 each on average. These counts move charge from anions to cations, so they compare only between sites with like neighbours, and to about 0.03 electron. In our tests an imbalance of under 0.2 electron followed the gradient poorly."]}, "run_times": {"this_property": ["r²SCAN+rVV10 single point with electric field gradients (16 atoms, 147 k-points): 9 s on 16 vCPUs (Intel Xeon).", "r²SCAN+rVV10 single point (16 atoms, 147 k-points): 10 s on 16 vCPUs (Intel Xeon).", "Together these used 5.1 vCPU-minutes."]}}